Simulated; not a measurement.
{"formula": "C12H16O2", "space_group": "P2_1/c", "property": "effective masses", "method": {"name": "r²SCAN+rVV10 without spin–orbit coupling or phonons, as the bare bands' conductivity masses, averaged over each edge's carriers at 300 K", "program": "The DFT code and BoltzTraP2 26.3.1"}, "notes": ["A carrier's mass is the harmonic mean over directions.", "The distance to the next band is the least at one k-point, among the states within 0.1 eV of the edge.", "Values are capped at 50 mₑ. A heavier mass is only rough, and the interpolation's noise can make it far too light.", "Coordinates of k are in the reciprocal axes of the conventional cell.", "The remaining notes are on the crystal's structure and ground state.", "In a crystal of molecules, the gap in r²SCAN+rVV10 was typically 35 to 45% narrower than by G₀W₀ in our tests."], "structure": {"cell": {"a": 8.194, "b": 5.385, "c": 12.845, "beta": 125.21}, "sites": [["C", "4e", 0.0122, 0.2425, 0.3534], ["C", "4e", 0.0421, 0.528, 0.0976], ["C", "4e", 0.1253, 0.6183, 0.0206], ["C", "4e", 0.2288, 0.1864, 0.9233], ["C", "4e", 0.3384, 0.5413, 0.0747], ["C", "4e", 0.3544, 0.2385, 0.5637], ["H", "4e", 0.1076, 0.6815, 0.5044], ["H", "4e", 0.1485, 0.0886, 0.6787], ["H", "4e", 0.2376, -0.0108, 0.9075], ["H", "4e", 0.2823, 0.2109, 0.3747], ["H", "4e", 0.3035, 0.1614, 0.1145], ["H", "4e", 0.3872, 0.635, 0.0213], ["H", "4e", 0.4371, 0.6028, 0.1739], ["H", "4e", 0.5106, 0.2094, 0.1094], ["O", "4e", 0.1195, 0.6389, 0.7384]], "relaxed_in": "r²SCAN+rVV10", "starting_structure": "a measured one from the Crystallography Open Database"}, "values": {"electron_mass_mₑ": 3.2, "electron_masses_by_direction_mₑ": {"at 12° from a": 1.6, "at 12° from the normal to the ab plane": 5.7, "along b": 6.9}, "electron_density_of_states_mass_mₑ": 5.3, "effective_density_of_conduction_states_at_300_K_per_cm3": 3e+20, "conduction_bottom_at": "near k = (0.5, 0.3, 0)", "distance_to_the_next_conduction_band_eV": 0.0, "hole_mass_mₑ": 7.0, "hole_masses_by_direction_mₑ": {"at 13° from the normal to the bc plane": 2.7, "along b": 20, "at 13° from c": "over 50"}, "hole_density_of_states_mass_mₑ": 9.8, "effective_density_of_valence_states_at_300_K_per_cm3": 7.7e+20, "valence_top_at": "zone-boundary point k = (0.5, 0, 0)", "distance_to_the_next_valence_band_eV": 0.0}, "ground_state": {"method": "r²SCAN+rVV10", "program": "dft", "energy_above_hull_meV_per_atom": 150, "magnetic_order": "none"}, "notes_on_the_results": {"notes": ["Holes, whose edge lies at the zone-boundary point k = (0.5, 0, 0): 2.72 mₑ at 13° from the normal to the bc plane, 20.0 along b and 80 at 13° from c, with a harmonic mean of 6.97. Their density-of-states mass, with all bands and valleys, is 9.81 mₑ. At the edge's own wavevector, the next band lies 0.21 eV lower. Among the states within 0.1 eV of the edge, that vertical distance falls to zero.", "The remaining notes are on the crystal's structure and ground state.", "Its volume ends 7% smaller than in the measured structure from which it began. The calculation leaves out thermal and zero-point expansion."], "on_the_method": {"known_error": "We have no test on crystals of molecules or on bands as narrow as its electrons' and holes', whose masses depend strongly on the functional, and whose real carriers often hop as small polarons."}}, "run_times": {"this_property": ["r²SCAN+rVV10 single point with band energies, 6 runs (60 atoms, 24 k-points): from 6 s (bands at 1 k-point) to 66 s (bands at 320 k-points) on 16 vCPUs, summing to 2.4 min.", "BoltzTraP2, band interpolation and Boltzmann transport (60 atoms, 8 bands, 537 irreducible k-points): 5 s on 4 vCPUs (Intel Xeon).", "Together these used 38 vCPU-minutes."]}}